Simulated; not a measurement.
{"formula": "Sr4Se3S", "space_group": "R-3m", "property": "point defect", "of": {"defect": "La on Sr's site", "site": ["Sr", "6c", 0, 0, 0.3757]}, "method": {"name": "r²SCAN+rVV10 supercell at one k-point, searched from several starting structures in PBEsol, corrected for its size, and set against HSE06's band edges", "program": "VASP 6.6.1, with our DFT code for the band edges and the permittivity, and pydefect 0.10.1 for the correction"}, "notes": ["The remaining notes are on the crystal's structure and ground state.", "The gap in r²SCAN+rVV10 is typically 20 to 30% too narrow, by our tests."], "caution": "Some of these results are doubtful; see the notes after them.", "structure": {"cell": {"a": 4.373, "c": 42.869}, "sites": [["Sr", "6c", 0, 0, 0.127], ["Sr", "6c", 0, 0, 0.3757], ["Se", "3a", 0, 0, 0], ["Se", "6c", 0, 0, 0.2486], ["S", "3b", 0, 0, 0.5]], "relaxed_in": "r²SCAN+rVV10", "starting_structure": "a calculated one from the Materials Project"}, "values": {"host_band_gap_eV": 3.09, "stable_charges": [1, 0], "further_charges_may_be_stable": true, "transition_levels": [{"charges": "+1/0", "above_valence_band_eV": null, "below_conduction_band_eV": null}], "formation_energy_with_fermi_level_at_valence_band_top_eV": {"+1": -2.28, "0": null, "-1": 4.28}, "formation_energy_with_fermi_level_in_mid_gap_eV": -0.73, "growth_for_these_energies": {"favours_the_defect": "most", "chemical_potentials_from_elements_at_0_K_eV": {"La": 0.0, "Sr": -0.05}, "in_equilibrium_with": ["solid SrS from the Materials Project", "solid LaS from the Materials Project"]}, "unpaired_electrons": {"+1": 0, "0": 1}}, "ground_state": {"method": "r²SCAN+rVV10", "program": "our DFT code", "energy_above_hull_meV_per_atom": 4, "magnetic_order": "none"}, "notes_on_the_results": {"notes": ["Charges from +1 to −3 were calculated, in a supercell of 56 atoms whose images lie 11.6 Å apart. There, at one mean-value k-point, away from Γ, VASP relaxed 19 defect structures with PBEsol, and then, with r²SCAN+rVV10, the best at each charge that the defect held. A relaxation stops, often at its first step in the second functional, once it is predicted to gain under 4 meV more in the first or 8 meV in the second, and that gain is counted. One that runs out of steps may have up to 50 meV left. The size correction (after Kumagai and Oba) uses a static permittivity of 10.2. Of two sites it is on the one that is lowest at a charge of +1, by 0.00 eV in PBEsol. Its other charges were started only there, and on another site its levels may differ.", "Aligned by the mean electrostatic potential, HSE06's valence-band top lies 0.33 eV below r²SCAN+rVV10's, and its conduction-band bottom 0.19 eV above r²SCAN+rVV10's, whose gap is 2.57 eV with the supercell's settings. Unless it is said below, a deep level stays put while those edges move, so its depth changes by that edge's shift.", "It isn't known whether the defect can turn negative.", "At a charge of +1, it has 6 Se at 3.02 Å, where Sr had 6 Se at 3.11 Å. At a charge of 0 the defect has the localised electron. 43% of its orbital is on one La. The La's 6 bonds to Se, of 3.02 Å, lengthen by between 0.03 and 0.07 Å.", "These energies put the crystal 4 meV per atom above its competing phases of other formulas, which is within the functional's error, so it is taken as level with them, which narrows the chemical potentials' range or fixes them.", "The following capture's numbers are only for information, and aren't settled, since the energy of one of its two charges isn't. At a charge of 0 the defect can capture a hole from the valence-band top, which frees 2.94 eV. The atoms then move, by 1.6 amu^½ Å in mass-weighted distance, and give 0.30 eV to phonons, so the emission peaks at 2.64 eV. Of that relaxation, 0.18 eV is the correction for the cell's size, mostly for the ions' polarisation beyond it. The motion and its forces are only those within the cell. By the forces that set off that motion, the phonons' mean energy is 23 meV, and so the Huang–Rhys factor is 13. That makes the band 0.19 eV wide at half its height in the cold, and 0.30 eV at 300 K. The two states' parabolas cross 5.9 eV up, which is the classical barrier to capture without light. Any error in HSE06's gap passes into these energies.", "Where La has a partly filled d or f shell, its levels are less sure, since r²SCAN misplaces such a shell. At a charge of −1 the extra electrons spread widely from each of the search's usual starting structures that settled in PBEsol, whose conduction band lies too low. So three distorted starting structures were relaxed again at a k-point where that band lies 0.22 eV higher. None gave a settled structure with those electrons localised in the gap. A DX centre isn't ruled out.", "At a charge of 0 the electron settles on La, whose empty 4f levels r²SCAN puts too low, so that charge's energy and levels aren't settled.", "These numbers aren't settled, and are only for information. With the Fermi level at the valence-band top, the formation energy came out at 0.66 eV at a charge of 0 and 12.27 eV at −3. A localised carrier's energy is from an orbital of the distorted cell without it, and moves with its band edge from r²SCAN to HSE06. Counted from the valence-band top, the runs put the level (+1/0) at 2.94 eV.", "With the Fermi level at the valence-band top, the formation energy is 8.06 eV at a charge of −2. By these runs that charge is never stable, and in a larger cell the defect may not keep it.", "With the Fermi level less than 2.28 eV above the valence-band top its energy is below zero, so it would form until it had pushed the Fermi level back.", "At a charge of −1, where it isn't stable, the last carriers may be the band's own, which only so small a cell holds near the defect. Only the nearest neighbours are listed, so longer bonds may be left out. HSE06 often makes so wide a gap too narrow, by a few tenths of an eV or, in the widest, by over 2 eV, so levels may lie further from one edge or both than is given, and one just inside the true gap may be missed. The edges' error also passes into the formation energies of charged states, and of those with a shallow or localised carrier."], "on_the_method": {"known_error": "Twenty donors' levels were 0.15 eV from measured ones on average, but the seven deeper than 0.1 eV were 0.4 off and the worst 1.4; formation energies were 0.5 eV off for Schottky and Frenkel pairs, nearly all in halides, and a like calculation of neutral oxygen vacancies was 0.8 eV off."}}, "run_times": {"this_property": ["Our DFT code, r²SCAN single point, 2 runs (8 atoms): 5 s (49 k-points) and 12 s (196 k-points) on 4 vCPUs (AMD EPYC).", "Our DFT code, r²SCAN single point with band energies, 2 runs (8 atoms, 49 k-points): 9 s (bands at 9 k-points) and 11 s (bands at 41 k-points) on 4 vCPUs (AMD EPYC).", "Our DFT code, HSE06 single point with band energies (8 atoms, 49 k-points, bands at 1 k-point): 26 s on 16 vCPUs (AMD EPYC).", "Our DFT code, r²SCAN single point with band energies (8 atoms, 100 k-points, bands at 4 k-points): 16 s on 4 vCPUs (Intel Xeon).", "Our DFT code, r²SCAN DFPT Γ-point phonons, permittivity and Born charges with their ground state (8 atoms, 49 k-points, further k-points of its own for the field's response): 14 s on 16 vCPUs (AMD EPYC).", "pydefect, finite-size charge corrections, 27 runs: 2 to 4 s each on 4 vCPUs, summing to 70 s.", "Its runs, timed or not, include those on the perfect crystal, and any on an element, but not those behind its hull of competing phases."]}}